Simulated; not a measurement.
{"formula": "Y7Pt2Se2", "space_group": "Imm2", "property": "surface energy and work function", "of": {"face": "(0 1 0)", "terminations": ["Y, with Y at 0.20 Å and Y at 0.94 Å beneath it as cut", "YSe2, with Y at 1.86 Å beneath it as cut"]}, "method": {"name": "r²SCAN on a slab", "program": "dft", "known_error": "In our r²SCAN tests, work functions were 0.2 eV too low on average and up to 0.7 (37 faces of 16 crystals), and five elements' mean surface energies within 21% of measurement; compounds' are untested."}, "notes": ["The surface stress is rough: in our test on one face of a metal, it went from 0.8 to 1.9 N/m with the mesh and the thickness.", "The cut breaks 16.3 Y–Se (2.99 to 3.09 Å), 10.8 Y–Y (3.57 to 3.69 Å) and 2.7 Y–Pt (3.76 Å) bonds per nm², for the two new faces together.", "The slab's two sides differ, so its energy and stress are their means, and any pair of numbers is in the order of the terminations.", "The slab is bare and stoichiometric. A learned potential (PET-OMat) chose its cut and starting positions, from which r²SCAN relaxed it, with its middle held. A reconstruction may have been missed, and no other thickness was tried.", "The values leave out spin–orbit coupling."], "caution": "Some of these results are doubtful; see the notes after them.", "values": {"mean_surface_energy_J_per_m2": 0.9, "work_function_eV": [3.3, 3.24], "mean_tensile_surface_stress_averaged_over_directions_N_per_m": 0.4, "outer_atoms_move_out_from_slab_middle_A": [{"Y": 0.01}, {"Y": -0.22, "Se": {"least": -0.19, "greatest": -0.04}}]}, "structure": {"cell": {"a": 3.912, "b": 15.272, "c": 9.432}, "sites": [["Y", "2a", 0, 0, 0], ["Y", "4d", 0, 0.1219, 0.3999], ["Y", "4d", 0, 0.3164, 0.6095], ["Y", "4d", 0, 0.3651, 0.2506], ["Pt", "4d", 0, 0.2398, 0.9083], ["Se", "2a", 0, 0, 0.6476], ["Se", "2b", 0, 0.5, 0.7474]], "relaxed_in": "r²SCAN", "starting_structure": "a calculated one, made by putting other elements into a structure from the Materials Project or the Crystallography Open Database and relaxing it with the learned potential PET-OMat", "slab": {"atoms": 22, "thickness_A": 15.3, "surface_cell": {"a": 3.91, "b": 9.43, "gamma": 90.0}}}, "ground_state": {"method": "r²SCAN", "program": "dft", "energy_above_hull_meV_per_atom": 18, "magnetic_order": "none"}, "notes_on_the_results": {"notes": ["Another cut of this face, which the learned potential puts about as low or lower, wasn't calculated to the end or failed a check."]}, "run_times": {"this_property": ["The learned potential PET-OMat, first guess at the structure, which DFT may not use (11 atoms): 6 s on 4 vCPUs (Intel Xeon).", "The learned potential PET-OMat, screening and relaxations of candidate slabs, 3 runs (at most 112 atoms): from 26 s (1 face) to 3.0 min (15 faces) on 16 vCPUs, summing to 4.2 min.", "r²SCAN relaxation in a fixed cell, 4 runs (cell with vacuum): from 80 s (22 atoms, 40 k-points, 6 steps) to 5.9 min (44 atoms, 20 k-points, 8 steps) on 16 vCPUs (Intel Xeon), summing to 13 min.", "r²SCAN single point, 8 runs: from 95 s (11 atoms, 756 k-points) to 3.5 min (22 atoms, 378 k-points) on 16 vCPUs (Intel Xeon), summing to 19 min.", "Together these used 9.8 vCPU-hours.", "These runs were for 4 cuts of its faces together."]}}